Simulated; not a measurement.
{"series": "Wet etching by HF, with 3 further water molecules: Si–Br, with H or SiH₃ on the centre", "what_changes": "the number of SiH₃ groups on the centre", "about": "These values are gathered from the members' own records, and the series may have further members that aren't given here. A pair of members is compared in the methods that have both. The methods disagree on it if two put it in opposite orders, each by more than any stated margin, and it's otherwise too close to tell if one is within that margin. Signs are counted likewise. A percentage is null where the mean size is within the margin. Agreement between methods doesn't show that they're right.", "quantities": [{"quantity": "the free-energy barrier at 25 °C, in kJ/mol, as the largest rise from the separate reactants, their complex or an intermediate", "methods_and_checks": ["Each cluster is a free molecule, whose name gives the bond that breaks after a dash, or as atoms 1 and 2 of its SMILES, and one step's rate isn't a film's etch rate. The functionals' values are def2-TZVPD single points by PySCF 2.15.1, in SMD water unless another continuum is named, on B3LYP-D4's structures, which a learned potential proposed, and with B3LYP-D4's vibrations. Any CCSD(T) is Psi4 1.11's DLPNO, with MP2's correction to the basis limit and ωB97M-V's solvation. The separate reactants are the cluster alone, and the etchant with its waters, each at 1 mol/L but for water, which is pure. Every method's barrier is along the path whose top is the lowest found by ωB97M-V, though it may start from a minimum beside that path, and every method's highest free energy is on that same path, which needn't be the lowest by the other methods. These calculations missed their check against measurements. ωB97M-V's barriers are 13 kJ/mol (17%) off on average for molecules in water, and order 49 of 53 clearly different pairs rightly, but its differences are about as far off as the measured ones are large. Against films' etch rates it's 27 kJ/mol (30%) off for Si, Ge and their compounds, and 44 (54%) too low for metals' oxides. It orders only 24 of 35 clear pairs of films rightly, and wrongly makes nitride faster than silica in dilute HF, and Ge slower than Si in H₂O₂."], "members": [{"member": "SiH₃–Br", "note": "Associative.", "ωB97M-V": 25.8, "PBE0-D3(BJ)": 25.7, "r²SCAN-D4": 21.6, "LC-ωPBE-D3(BJ)": 27.0, "CCSD(T)": 32.7, "ωB97M-V in C-PCM": 29.7}, {"member": "SiH₂(SiH₃)–Br", "note": "Associative. Its record lists a doubt.", "ωB97M-V": 29.3, "PBE0-D3(BJ)": 31.7, "r²SCAN-D4": 30.4, "LC-ωPBE-D3(BJ)": 31.9, "CCSD(T)": 36.2, "ωB97M-V in C-PCM": 33.6}, {"member": "SiH(SiH₃)₂–Br", "note": "Direct. Its record lists a doubt.", "ωB97M-V": 29.6, "PBE0-D3(BJ)": 32.5, "r²SCAN-D4": 31.4, "LC-ωPBE-D3(BJ)": 31.5, "ωB97M-V in C-PCM": 30.9}, {"member": "Si(SiH₃)₃–Br", "note": "Associative.", "ωB97M-V": 29.7, "PBE0-D3(BJ)": 34.2, "r²SCAN-D4": 32.0, "LC-ωPBE-D3(BJ)": 32.1, "CCSD(T)": 43.8, "ωB97M-V in C-PCM": 39.0}], "agreement": {"margin": 4.0, "all methods": {"on_each_member's_sign": {"agree": 4, "disagree": 0}, "on_each_pair's_order": {"agree": 0, "disagree": 0, "too_close_to_tell": 6}}, "PBE0-D3(BJ) against ωB97M-V": {"on_each_member's_sign": {"agree": 4, "disagree": 0}, "on_each_pair's_order": {"agree": 0, "disagree": 0, "too_close_to_tell": 6}, "mean_difference": 2.42, "mean_absolute_difference_as_percent_of_the_mean_size": 8.7, "mean_absolute_difference_in_changes_between_members_as_percent_of_their_mean_size": null}, "r²SCAN-D4 against ωB97M-V": {"on_each_member's_sign": {"agree": 4, "disagree": 0}, "on_each_pair's_order": {"agree": 0, "disagree": 0, "too_close_to_tell": 6}, "mean_difference": 0.25, "mean_absolute_difference_as_percent_of_the_mean_size": 8.2, "mean_absolute_difference_in_changes_between_members_as_percent_of_their_mean_size": null}, "LC-ωPBE-D3(BJ) against ωB97M-V": {"on_each_member's_sign": {"agree": 4, "disagree": 0}, "on_each_pair's_order": {"agree": 0, "disagree": 0, "too_close_to_tell": 6}, "mean_difference": 2.02, "mean_absolute_difference_as_percent_of_the_mean_size": 7.1, "mean_absolute_difference_in_changes_between_members_as_percent_of_their_mean_size": null}, "ωB97M-V in C-PCM against ωB97M-V": {"on_each_member's_sign": {"agree": 4, "disagree": 0}, "on_each_pair's_order": {"agree": 0, "disagree": 0, "too_close_to_tell": 6}, "mean_difference": 4.7, "mean_absolute_difference_as_percent_of_the_mean_size": 16.4, "mean_absolute_difference_in_changes_between_members_as_percent_of_their_mean_size": null}, "CCSD(T) against ωB97M-V": {"on_each_member's_sign": {"agree": 3, "disagree": 0}, "on_each_pair's_order": {"agree": 0, "disagree": 0, "too_close_to_tell": 3}, "mean_difference": 9.3, "mean_absolute_difference_as_percent_of_the_mean_size": 32.9, "mean_absolute_difference_in_changes_between_members_as_percent_of_their_mean_size": null}}}, {"quantity": "the path's highest free energy above the separate reactants at 25 °C, in kJ/mol", "methods_and_checks": ["Each cluster is a free molecule, whose name gives the bond that breaks after a dash, or as atoms 1 and 2 of its SMILES, and one step's rate isn't a film's etch rate. The functionals' values are def2-TZVPD single points by PySCF 2.15.1, in SMD water unless another continuum is named, on B3LYP-D4's structures, which a learned potential proposed, and with B3LYP-D4's vibrations. Any CCSD(T) is Psi4 1.11's DLPNO, with MP2's correction to the basis limit and ωB97M-V's solvation. The separate reactants are the cluster alone, and the etchant with its waters, each at 1 mol/L but for water, which is pure. Every method's barrier is along the path whose top is the lowest found by ωB97M-V, though it may start from a minimum beside that path, and every method's highest free energy is on that same path, which needn't be the lowest by the other methods. These calculations missed their check against measurements. ωB97M-V's barriers are 13 kJ/mol (17%) off on average for molecules in water, and order 49 of 53 clearly different pairs rightly, but its differences are about as far off as the measured ones are large. Against films' etch rates it's 27 kJ/mol (30%) off for Si, Ge and their compounds, and 44 (54%) too low for metals' oxides. It orders only 24 of 35 clear pairs of films rightly, and wrongly makes nitride faster than silica in dilute HF, and Ge slower than Si in H₂O₂."], "members": [{"member": "SiH₃–Br", "ωB97M-V": 25.8, "PBE0-D3(BJ)": 25.7, "r²SCAN-D4": 21.6, "LC-ωPBE-D3(BJ)": 27.0, "CCSD(T)": 32.7, "ωB97M-V in C-PCM": 29.7}, {"member": "SiH₂(SiH₃)–Br", "ωB97M-V": 29.3, "PBE0-D3(BJ)": 31.7, "r²SCAN-D4": 30.4, "LC-ωPBE-D3(BJ)": 31.9, "CCSD(T)": 36.2, "ωB97M-V in C-PCM": 33.6}, {"member": "SiH(SiH₃)₂–Br", "ωB97M-V": 29.6, "PBE0-D3(BJ)": 32.5, "r²SCAN-D4": 31.4, "LC-ωPBE-D3(BJ)": 31.5, "ωB97M-V in C-PCM": 30.9}, {"member": "Si(SiH₃)₃–Br", "ωB97M-V": 29.7, "PBE0-D3(BJ)": 34.2, "r²SCAN-D4": 32.0, "LC-ωPBE-D3(BJ)": 32.1, "CCSD(T)": 43.8, "ωB97M-V in C-PCM": 39.0}], "agreement": {"margin": 4.0, "all methods": {"on_each_member's_sign": {"agree": 4, "disagree": 0}, "on_each_pair's_order": {"agree": 0, "disagree": 0, "too_close_to_tell": 6}}, "PBE0-D3(BJ) against ωB97M-V": {"on_each_member's_sign": {"agree": 4, "disagree": 0}, "on_each_pair's_order": {"agree": 0, "disagree": 0, "too_close_to_tell": 6}, "mean_difference": 2.42, "mean_absolute_difference_as_percent_of_the_mean_size": 8.7, "mean_absolute_difference_in_changes_between_members_as_percent_of_their_mean_size": null}, "r²SCAN-D4 against ωB97M-V": {"on_each_member's_sign": {"agree": 4, "disagree": 0}, "on_each_pair's_order": {"agree": 0, "disagree": 0, "too_close_to_tell": 6}, "mean_difference": 0.25, "mean_absolute_difference_as_percent_of_the_mean_size": 8.2, "mean_absolute_difference_in_changes_between_members_as_percent_of_their_mean_size": null}, "LC-ωPBE-D3(BJ) against ωB97M-V": {"on_each_member's_sign": {"agree": 4, "disagree": 0}, "on_each_pair's_order": {"agree": 0, "disagree": 0, "too_close_to_tell": 6}, "mean_difference": 2.02, "mean_absolute_difference_as_percent_of_the_mean_size": 7.1, "mean_absolute_difference_in_changes_between_members_as_percent_of_their_mean_size": null}, "ωB97M-V in C-PCM against ωB97M-V": {"on_each_member's_sign": {"agree": 4, "disagree": 0}, "on_each_pair's_order": {"agree": 0, "disagree": 0, "too_close_to_tell": 6}, "mean_difference": 4.7, "mean_absolute_difference_as_percent_of_the_mean_size": 16.4, "mean_absolute_difference_in_changes_between_members_as_percent_of_their_mean_size": null}, "CCSD(T) against ωB97M-V": {"on_each_member's_sign": {"agree": 3, "disagree": 0}, "on_each_pair's_order": {"agree": 0, "disagree": 0, "too_close_to_tell": 3}, "mean_difference": 9.3, "mean_absolute_difference_as_percent_of_the_mean_size": 32.9, "mean_absolute_difference_in_changes_between_members_as_percent_of_their_mean_size": null}}}, {"quantity": "the free energy of the whole reaction with the neutral reagent, between separate molecules with no explicit water at 25 °C, in kJ/mol", "methods_and_checks": ["Each cluster is a free molecule, whose name gives the bond that breaks after a dash, or as atoms 1 and 2 of its SMILES, and one step's rate isn't a film's etch rate. The functionals' values are def2-TZVPD single points by PySCF 2.15.1, in SMD water unless another continuum is named, on B3LYP-D4's structures, which a learned potential proposed, and with B3LYP-D4's vibrations. Any CCSD(T) is Psi4 1.11's DLPNO, with MP2's correction to the basis limit and ωB97M-V's solvation. The separate reactants are the cluster alone, and the etchant with its waters, each at 1 mol/L but for water, which is pure.", "Against eight measured equilibria, ωB97M-V's net reactions are 28 kJ/mol (109%) too favourable for the four in which HF replaces a borate's OH, and 6 (47%) off on average for the rest.", "Against the NBS tables (Wagman et al., J. Phys. Chem. Ref. Data 11, Suppl. 2, 1982), ωB97M-V in SMD hydrates a lone HF 14 kJ/mol (43%) too weakly, and a water 4 kJ/mol (16%) too strongly, which by itself makes the side with HF too high."], "members": [{"member": "SiH₃–Br", "ωB97M-V": -27.8, "PBE0-D3(BJ)": -18.2, "r²SCAN-D4": -28.6, "LC-ωPBE-D3(BJ)": -24.2, "CCSD(T)": -26.0, "ωB97M-V in C-PCM": -31.6}, {"member": "SiH₂(SiH₃)–Br", "ωB97M-V": -20.3, "PBE0-D3(BJ)": -10.6, "r²SCAN-D4": -21.5, "LC-ωPBE-D3(BJ)": -16.7, "CCSD(T)": -17.6, "ωB97M-V in C-PCM": -24.1}, {"member": "SiH(SiH₃)₂–Br", "ωB97M-V": -12.7, "PBE0-D3(BJ)": -2.8, "r²SCAN-D4": -14.4, "LC-ωPBE-D3(BJ)": -8.8, "CCSD(T)": -9.2, "ωB97M-V in C-PCM": -16.4}, {"member": "Si(SiH₃)₃–Br", "ωB97M-V": -4.9, "PBE0-D3(BJ)": 5.1, "r²SCAN-D4": -7.2, "LC-ωPBE-D3(BJ)": -0.6, "CCSD(T)": -0.7, "ωB97M-V in C-PCM": -8.6}], "agreement": {"margin": 4.0, "all methods": {"on_each_member's_sign": {"agree": 2, "disagree": 1, "too_close_to_tell": 1}, "on_each_pair's_order": {"agree": 6, "disagree": 0}}, "PBE0-D3(BJ) against ωB97M-V": {"on_each_member's_sign": {"agree": 2, "disagree": 1, "too_close_to_tell": 1}, "on_each_pair's_order": {"agree": 6, "disagree": 0}, "mean_difference": 9.8, "mean_absolute_difference_as_percent_of_the_mean_size": 59.7, "mean_absolute_difference_in_changes_between_members_as_percent_of_their_mean_size": 1.8}, "r²SCAN-D4 against ωB97M-V": {"on_each_member's_sign": {"agree": 4, "disagree": 0}, "on_each_pair's_order": {"agree": 6, "disagree": 0}, "mean_difference": -1.5, "mean_absolute_difference_as_percent_of_the_mean_size": 9.1, "mean_absolute_difference_in_changes_between_members_as_percent_of_their_mean_size": 6.6}, "LC-ωPBE-D3(BJ) against ωB97M-V": {"on_each_member's_sign": {"agree": 3, "disagree": 0, "too_close_to_tell": 1}, "on_each_pair's_order": {"agree": 6, "disagree": 0}, "mean_difference": 3.85, "mean_absolute_difference_as_percent_of_the_mean_size": 23.4, "mean_absolute_difference_in_changes_between_members_as_percent_of_their_mean_size": 3.1}, "CCSD(T) against ωB97M-V": {"on_each_member's_sign": {"agree": 3, "disagree": 0, "too_close_to_tell": 1}, "on_each_pair's_order": {"agree": 6, "disagree": 0}, "mean_difference": 3.05, "mean_absolute_difference_as_percent_of_the_mean_size": 18.6, "mean_absolute_difference_in_changes_between_members_as_percent_of_their_mean_size": 10.5}, "ωB97M-V in C-PCM against ωB97M-V": {"on_each_member's_sign": {"agree": 4, "disagree": 0}, "on_each_pair's_order": {"agree": 6, "disagree": 0}, "mean_difference": -3.75, "mean_absolute_difference_as_percent_of_the_mean_size": 22.8, "mean_absolute_difference_in_changes_between_members_as_percent_of_their_mean_size": 0.5}}}]}